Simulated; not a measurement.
{"formula": "Te", "space_group": "P3_121", "property": "phonon-limited carrier mobility", "of": {"carriers": "holes"}, "method": {"name": "An attempt at the iterated Boltzmann equation with all phonons and electron–phonon matrix elements in PBEsol at the structure given, dipoles and quadrupoles included, on bands that our own script fitted to HSE06's, with spin–orbit coupling in the bands but not in the permittivities", "program": "ABINIT 10.8.3, and our DFT code for HSE06's bands", "known_error": "In our tests it found imaginary phonons in several crystals that exist at 300 K, among them halides of silver and thallium, and cubic perovskites."}, "notes": ["The remaining notes are on the crystal's structure and ground state.", "The ground state's two gaps alone don't show whether spin–orbit coupling has inverted the bands.", "With spin–orbit coupling a gap in r²SCAN+rVV10 is usually too narrow, unless the bands are inverted, so it needn't be nearer the real one than the gap without."], "caution": "Some of these results are doubtful; see the notes after them.", "structure": {"cell": {"a": 4.466, "c": 5.949}, "sites": [["Te", "3a", 0.2649, 0, "1/3"]], "relaxed_in": "r²SCAN+rVV10", "starting_structure": "a measured one from the Crystallography Open Database"}, "values": {"drift_mobility_300K_cm2_per_V_s": null}, "measured": ["The measured hole mass is 0.22 mₑ, along c, for the upper valence band, H4 (quoted by Alfieri and Jariwala, Advanced Science, 2026).", "The measured hole mass is 0.115 mₑ, in the basal plane, the transverse mass, at liquid-helium temperature, by interband magneto-absorption, on a single crystal (Rigaux and Drilhon, Journal of the Physical Society of Japan, 1966).", "The measured static permittivity is 54, along c (quoted by Cheng et al., arXiv:1904.01927, 2019).", "The measured static permittivity is 33, in the basal plane (quoted by Cheng et al., arXiv:1904.01927, 2019).", "The measured electronic permittivity is 23, in the basal plane (quoted by KnowledgeDoor's Elements Handbook).", "A static permittivity can change greatly with temperature where a phonon is soft."], "ground_state": {"method": "r²SCAN+rVV10", "program": "our DFT code", "energy_above_hull_meV_per_atom": 0, "magnetic_order": "none"}, "notes_on_the_results": {"notes": ["No value is given, since with spin–orbit coupling, PBEsol leaves only 0.00 eV between the valence and conduction states at the band edge, and may even have them in the wrong order, and since our fit of PBEsol's bands to HSE06's misses some of HSE06's levels near the edge by too much, and since the crystal's softest phonons come out imaginary or near zero between the wavevectors that were calculated, either because it is very soft or unstable, or because there are too few of those. PBEsol, which didn't relax this structure and has no long-range dispersion forces, may also be at fault for those phonons. The valleys that are named are PBEsol's, so their places and number may be wrong, above all if it inverts the bands.", "The run's numbers follow all the same, and may be far off. Its mobility at 300 K came out at 22,000 cm²/(V s) as a mean over directions, with 27,000 in the basal plane and 13,000 along c. The imaginary phonons, which reach about 0.48i meV, are left out of the scattering. Real phonons near zero energy scatter too strongly, since nothing here stiffens them as the atoms' own motion would at 300 K.", "The holes lie in two valleys at H.", "Averaged over the holes at 300 K, their conductivity mass is 0.12 mₑ as a mean over directions and their density-of-states mass, for all the valleys together, 0.20 mₑ. The mobility and that conductivity mass imply that they lose their momentum every 1,500 fs.", "With PBEsol's gap widened by 0.37 eV, and without spin–orbit coupling, the electronic permittivity is 31.5 and the static one 43.3 as a mean over directions. The difference between their inverses, 0.0087, and the polar phonons' energy set how strongly those of long wavelength scatter. The highest phonon has 18 meV. At shorter wavelengths the scattering keeps more of PBEsol's own screening.", "With a third as many wavevectors for the carriers, the mobility is 262% higher, so the value isn't converged.", "The remaining notes are on the crystal's structure and ground state.", "Learned potentials relaxed some other structures of this formula and put them higher, and DFT didn't calculate them, so one may still be lower.", "In r²SCAN+rVV10, a gap as narrow as this crystal's is often half the real one, or less."]}, "run_times": {"this_property": ["ABINIT, PBEsol search for band valleys with its ground state (3 atoms, bands with spin–orbit coupling): 81 s on 32 vCPUs (Intel Xeon).", "ABINIT, PBEsol DFPT electron–phonon coupling with its ground state and iterative Boltzmann mobilities, completed despite a soft phonon (3 atoms, 48-point q-mesh, k-meshes up to 64×64×34 near the band edge, bands with spin–orbit coupling): 7.8 min on 60 vCPUs (Intel Xeon)."]}}